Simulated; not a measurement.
{"formula": "RbAlH2", "space_group": "Pnma", "property": "electric field gradients and quadrupole couplings", "method": {"name": "r²SCAN", "program": "dft", "known_error": "In our tests on 74 crystals, 83 quadrupole couplings of various elements lay typically 10% from the measured ones, and within 25% four times in five, though small ones can be far off."}, "notes": ["The gradients are for atoms at rest. Vzz is the tensor's principal value of largest size. A coupling is the size of eQVzz/h, for the isotope's tabulated quadrupole moment Q (Stone, IAEA, INDC(NDS)-0833, 2021). A site's number counts its element's sites in the structure's order.", "Our tests had no ²H.", "The remaining notes are on the crystal's structure and ground state.", "The gap in r²SCAN is typically 20 to 30% too narrow, by our tests."], "structure": {"cell": {"a": 7.493, "b": 4.672, "c": 9.609}, "sites": [["Rb", "4c", 0.1155, 0.25, 0.1718], ["Al", "4c", 0.0681, 0.25, 0.5378], ["H", "4c", 0.1034, 0.25, 0.7101], ["H", "4c", 0.2834, 0.25, 0.4863]], "relaxed_in": "r²SCAN", "starting_structure": "a guess, made by putting other elements into another crystal's structure, and relaxing or resizing it with learned potentials"}, "values": {"sites": {"Rb": {"Vzz_1e21_V_per_m2": 2.53, "asymmetry": 0.04, "isotope": "87Rb", "quadrupole_coupling_size_MHz": 8.18, "highest_NQR_line_MHz": 4.09}, "Al": {"Vzz_1e21_V_per_m2": 2.16, "asymmetry": 0.49, "Vzz_axis": "at 51° to the line to its nearest atom, an H", "isotope": "27Al", "quadrupole_coupling_size_MHz": 7.65, "highest_NQR_line_MHz": 2.2}, "H1": {"Vzz_1e21_V_per_m2": 0.75, "asymmetry": 0.02, "isotope": "2H", "quadrupole_coupling_size_MHz": 0.052, "highest_NQR_line_MHz": 0.039}, "H2": {"Vzz_1e21_V_per_m2": 0.79, "asymmetry": 0.07, "isotope": "2H", "quadrupole_coupling_size_MHz": 0.055, "highest_NQR_line_MHz": 0.042}}}, "ground_state": {"method": "r²SCAN", "program": "dft", "energy_above_hull_meV_per_atom": 3, "magnetic_order": "none"}, "notes_on_the_results": {"notes": ["By Löwdin's projections, Al's p orbital along the axis of Vzz holds 0.62 electrons, and the two across it 0.87 each on average. These counts move charge from anions to cations, so they compare only between sites with like neighbours, and to about 0.03 electron. In our tests such counts followed large changes of a gradient, but not always those of about 10%."]}, "run_times": {"this_property": ["r²SCAN single point with electric field gradients (16 atoms, 120 k-points): 13 s on 4 vCPUs (Intel Xeon).", "r²SCAN single point (16 atoms, 120 k-points): 17 s on 4 vCPUs (Intel Xeon).", "Together these used 2.0 vCPU-minutes."]}}